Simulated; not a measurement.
{"formula": "FeAl2(PO4)3", "space_group": "P1", "property": "magnetic ground state among collinear orders", "method": {"name": "r²SCAN+U (U = 2.5 eV on Fe)", "program": "dft", "known_error": "On oxides and halides with a U in our tests, it told rightly whether a magnet has a net moment or is an antiferromagnet in 158 of 184, missed measured ordered moments by 0.3 μB on average, and gave an order to 10 of 11 that really have none. Its competing phases and elements may have used one too. Put on one zero, their energies agreed within 0.13 meV per atom in nine of ten, but about one magnetic run in fifty ended in another state."}, "notes": ["The moments are spins alone, and a site's is that within a sphere whose radius is about 0.4 of its atom's shortest bond.", "A label such as Fe1 counts that element's sites, in the structure's order.", "In our tests on oxides, the gap in r²SCAN with a U missed measured ones by 0.5 eV on average, and was about as often too wide as too narrow."], "caution": "Some of these results are doubtful; see the notes after them.", "values": {"magnetic_order": "antiferromagnetic", "kind_of_order_is_decided_in_this_method": true, "net_moment_μB_per_formula_unit": 0.0, "site_moments_μB": {"Fe1": [3.85, -3.85], "Fe2": [3.86, -3.86], "O2": [0.11, -0.11], "O3": [0.11, -0.11], "O5": [0.11, -0.11], "O6": [0.1, -0.1], "O7": [0.11, -0.11], "O8": [0.11, -0.11], "O19": [0.11, -0.11], "O20": [0.11, -0.11]}, "list_of_orders": [{"order": "spins opposed in all of the Fe1–Fe1 pairs at 5.05 Å, all of the Fe1–Fe2 pairs at 5.09 Å, all of the Fe1–Fe1 pairs at 7.03 Å and none of the Fe1–Fe2 pairs at 10.08 Å", "energy_meV_per_magnetic_atom": -3.4}, {"order": "the ground state's order (spins opposed in all of the Fe1–Fe1 pairs at 5.05 Å, all of the Fe1–Fe2 pairs at 5.09 Å, all of the Fe1–Fe1 pairs at 7.03 Å and all of the Fe1–Fe2 pairs at 10.08 Å)", "energy_meV_per_magnetic_atom": -3.4}, {"order": "spins opposed in all of the Fe1–Fe1 pairs at 5.05 Å, all of the Fe1–Fe2 pairs at 5.09 Å, none of the Fe1–Fe1 pairs at 7.03 Å and all of the Fe1–Fe2 pairs at 10.08 Å", "energy_meV_per_magnetic_atom": -3.4}, {"order": "parallel spins", "energy_meV_per_magnetic_atom": 0}]}, "structure": {"cell": {"a": 5.046, "b": 7.031, "c": 15.166, "alpha": 90.06, "beta": 89.86, "gamma": 90.09}, "sites": [["Fe", "1a", -0.0157, 0.0023, 0.0017], ["Fe", "1a", -0.0118, 1.001, 0.3374], ["Al", "1a", 0.0013, 0.9958, 0.6698], ["Al", "1a", 0.6008, 0.4977, 0.4687], ["Al", "1a", 0.6036, 0.4999, 0.7972], ["Al", "1a", 0.6049, 0.5019, 0.1324], ["P", "1a", 0.1031, 0.7458, 0.5079], ["P", "1a", 0.1057, 0.7471, 0.8332], ["P", "1a", 0.1074, 0.7475, 0.1702], ["P", "1a", 0.4846, 0.2583, 0.2995], ["P", "1a", 0.481, 0.2575, 0.9645], ["P", "1a", 0.5005, 0.2438, 0.632], ["O", "1a", 0.0372, 0.9238, 0.7791], ["O", "1a", 0.0387, 0.9282, 0.1186], ["O", "1a", 0.0387, 0.9237, 0.4537], ["O", "1a", 0.0656, 0.7957, 0.6053], ["O", "1a", 0.0681, 0.7942, 0.9311], ["O", "1a", 0.069, 0.7888, 0.2686], ["O", "1a", 0.1876, 0.2173, 0.3103], ["O", "1a", 0.1833, 0.2188, 0.975], ["O", "1a", 0.2125, 0.1844, 0.6462], ["O", "1a", 0.3902, 0.6867, 0.4919], ["O", "1a", 0.3941, 0.6918, 0.8166], ["O", "1a", 0.3958, 0.6934, 0.153], ["O", "1a", 0.5399, 0.3019, 0.5359], ["O", "1a", 0.5422, 0.3146, 0.2042], ["O", "1a", 0.5398, 0.3133, 0.8692], ["O", "1a", 0.5652, 0.4147, 0.6905], ["O", "1a", 0.5639, 0.4207, 0.025], ["O", "1a", 0.5654, 0.4226, 0.36], ["O", "1a", 0.6303, 0.0741, 0.9873], ["O", "1a", 0.6358, 0.0758, 0.3223], ["O", "1a", 0.6789, 0.075, 0.6538], ["O", "1a", 0.9231, 0.5794, 0.4829], ["O", "1a", 0.9282, 0.5794, 0.8081], ["O", "1a", 0.9299, 0.5814, 0.1425]], "relaxed_in": "r²SCAN+U (U = 2.5 eV on Fe)", "starting_structure": "a calculated one from the Materials Project"}, "ground_state": {"method": "r²SCAN+U", "program": "dft", "energy_above_hull_meV_per_atom": 15}, "notes_on_the_results": {"notes": ["By their coarse meshes of k-points, the list's energies can be several meV off.", "Spins are opposed in all of the Fe1–Fe1 pairs at 5.05 Å and in all of the Fe2–Fe2 pairs at 5.05 Å. The spins form (−1 1 2) layers 1.2 to 2.4 Å apart, two up and two down.", "This is the lowest state found from 18 collinear starts. The list's distances and energies, per Fe, are from rougher runs with fewer k-points, on the structure relaxed from parallel spins. With the full k-points, and relaxed only where that promised a gain, this state lies 3.4 meV per Fe below parallel spins. Relaxing this order promised next to no gain, so its structure is the one to which the parallel start relaxed. The list leaves out further states, from −3.4 up."]}}